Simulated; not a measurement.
{"formula": "TlFeS2", "space_group": "C2/m", "property": "electric field gradients and quadrupole couplings", "method": {"name": "r²SCAN", "program": "dft", "known_error": "In our tests on 74 crystals, none a known magnet or with a U, 83 quadrupole couplings lay typically 10% from the measured ones, but small ones can be far off, and in four salts with nearly degenerate d orbitals Fe's Mössbauer splittings were mostly 1.6 to 3 times too large."}, "notes": ["The gradients are for atoms at rest. Vzz is the tensor's principal value of largest size. A coupling is the size of eQVzz/h, for the isotope's tabulated quadrupole moment Q (Stone, IAEA, INDC(NDS)-0833, 2021). A site's number counts its element's sites in the structure's order.", "Spin–orbit coupling is left out, which can move the gradients at and beside Tl. In our tests it moved some heavy elements' by next to nothing, and Bi's in Bi₂Se₃ by over half.", "We haven't compared a gradient at Tl with measurement, so the known error doesn't cover it.", "The gradients are those of the magnetic state, whose order, uneven filling of the orbitals or slight distortion can give a site a gradient or an asymmetry that the structure's symmetry forbids. Where it makes a site's atoms differ, the largest is given. An NQR line leaves out the hyperfine field of that order, which would split it.", "The remaining notes are on the crystal's structure and ground state.", "r²SCAN can choose the wrong magnetic order, or give one to a crystal that really has none."], "caution": "Some of these results are doubtful; see the notes after them.", "values": {"sites": {"Tl": {"Vzz_1e21_V_per_m2": 6.03, "asymmetry": 0.91}, "Fe": {"Vzz_1e21_V_per_m2": -2.16, "asymmetry": 0.48}, "S1": {"Vzz_1e21_V_per_m2": -3.93, "asymmetry": 0.09, "Vzz_axis": "at 89° to its shortest bond (to Fe)", "isotope": "33S", "quadrupole_coupling_size_MHz": 6.6, "highest_NQR_line_MHz": 3.3}, "S2": {"Vzz_1e21_V_per_m2": -3.17, "asymmetry": 0.32, "Vzz_axis": "at 90° to its shortest bond (to Fe)", "isotope": "33S", "quadrupole_coupling_size_MHz": 5.32, "highest_NQR_line_MHz": 2.7}}}, "structure": {"cell": {"a": 11.929, "b": 5.364, "c": 6.953, "beta": 118.03}, "sites": [["Tl", "4i", 0.1777, 0, 0.6458], ["Fe", "4g", 0, 0.2498, 0], ["S", "4i", 0.166, 0, 0.0832], ["S", "4i", 0.4619, 0, 0.7215]], "relaxed_in": "r²SCAN", "starting_structure": "a measured one from the Crystallography Open Database"}, "ground_state": {"method": "r²SCAN", "program": "dft", "energy_above_hull_meV_per_atom": 0, "magnetic_order": "antiferromagnetic"}, "notes_on_the_results": {"notes": ["By Löwdin's projections, S1's p orbital along the axis of Vzz holds 1.63 electrons, and the two across it 1.54 each on average; S2's p orbital along the axis of Vzz holds 1.62 electrons, and the two across it 1.54 each on average. These counts move charge from anions to cations, so they compare only between sites with like neighbours, and to about 0.03 electron. In our tests an imbalance of under 0.2 electron followed the gradient poorly.", "Where the asymmetry is near 1, Vzz's sign and axis say little.", "The remaining notes are on the crystal's structure and ground state.", "Without a U, the gap in r²SCAN of a compound with moments on an open d shell can be several times too narrow."]}, "run_times": {"this_property": ["r²SCAN single point with electric field gradients (16 atoms, 98 k-points, spin-polarised): 19 s on 16 vCPUs (AMD EPYC).", "r²SCAN single point (16 atoms, 98 k-points, spin-polarised): 19 s on 16 vCPUs (AMD EPYC).", "Together these used 10 vCPU-minutes."]}}